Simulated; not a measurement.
{"formula": "K2Cr2HAsO10", "space_group": "P3_2", "property": "orbital make-up of the electronic states", "method": {"name": "r²SCAN, with Löwdin's projections of the states", "program": "our DFT code", "known_error": "In our tests on 61 crystals, our DFT code and VASP agreed within 0.05 eV on a centre and 1 point on a share nine times in ten, but another choice of orbitals often changes a share by 10 to 60% of itself, and typically moves a centre by 0.1 eV, or by 0.3 for an early metal's d and 0.7 for a metal's p."}, "notes": ["Our DFT code projects the states on free atoms' orbitals, made orthogonal by Löwdin's method, and our own script averages over energy, so counts and shares are approximate.", "A shell's centre is the mean energy of the middle 80% of its filled states, over all its element's atoms, and its marks are the means around their 10% and 90% points. Its count includes its share of the bonds, so a formally empty shell has one too.", "What a shell has below the lowest energy that is counted, as in the 2s bands of N, O and F, is left out, so its count can be short.", "Energies are from the valence-band top, and states are counted down to −12 eV, or −17 for K 3p and As 4s. A shell may have gaps between its marks, so its centre is a mean and needn't be a level. Weight in a distant band can pull a mark far out, and the centre too.", "The shares of the highest filled and the lowest empty state are means over any states that are degenerate with them. Those within 0.3 eV can differ, since a flatter band nearby can outweigh that state.", "The rest of the states lies in shells that aren't named, such as most elements' outer s, or in no orbital, as between the atoms. Most metals' empty p shells aren't projected on, so their neighbours' counts and shares take in part of that weight.", "The remaining notes are on the crystal's structure and ground state.", "In a chromate or an alkali metal's vanadate, the gap in r²SCAN can be too wide, as four were by 15 to 23% in our tests."], "values": {"filled_shells": {"K 3p": {"electrons_per_atom": 6.0, "centre_eV": -10.35, "lower_mark_eV": -10.5, "upper_mark_eV": -10.2}, "Cr 3d": {"electrons_per_atom": 3.9, "centre_eV": -3.3, "lower_mark_eV": -4.1, "upper_mark_eV": -2.5}, "H 1s": {"electrons_per_atom": 0.3, "centre_eV": -7.01, "lower_mark_eV": -9.3, "upper_mark_eV": -3.8}, "As 4s": {"electrons_per_atom": 0.5, "centre_eV": -8.96, "lower_mark_eV": -9.4, "upper_mark_eV": -6.2}, "As 4p": {"electrons_per_atom": 1.2, "centre_eV": -4.91, "lower_mark_eV": -6.7, "upper_mark_eV": -2.1}, "O 2p": {"electrons_per_atom": 4.7, "centre_eV": -2.03, "lower_mark_eV": -4.7, "upper_mark_eV": -0.4}}, "shares_within_0.3_eV_of_the_valence_band_top_percent": {"O 2p": 99, "the rest": 1}, "shares_within_0.3_eV_of_the_conduction_band_bottom_percent": {"Cr 3d": 52, "O 2p": 40, "As 4s": 1, "the rest": 6}, "shares_of_the_highest_filled_state_percent": {"O 2p": 99, "the rest": 1}, "shares_of_the_lowest_empty_state_percent": {"Cr 3d": 50, "O 2p": 38, "As 4s": 3, "H 1s": 1, "the rest": 7}}, "structure": {"cell": {"a": 7.715, "c": 14.454}, "sites": [["K", "3a", 0.0018, 0.3888, 0], ["K", "3a", 0.461, 0.0093, 0.8278], ["Cr", "3a", 0.0093, 0.4259, 0.7577], ["Cr", "3a", 0.4295, 0.014, 0.5737], ["H", "3a", 0.0354, 0.0568, 0.4507], ["As", "3a", 0.0214, 0.8841, 0.9783], ["O", "3a", 0.0587, 0.0337, 0.3834], ["O", "3a", 0.0881, 0.5962, 0.3131], ["O", "3a", 0.1105, 0.0029, 0.8809], ["O", "3a", 0.1435, 0.6185, 0.8205], ["O", "3a", 0.177, 0.3595, 0.6987], ["O", "3a", 0.1499, 0.3901, 0.184], ["O", "3a", 0.352, 0.1669, 0.6387], ["O", "3a", 0.3802, 0.1373, 0.1558], ["O", "3a", 0.531, 0.4165, 0.3479], ["O", "3a", 0.554, 0.3994, 0.8356]], "relaxed_in": "r²SCAN", "starting_structure": "a measured one from the Crystallography Open Database"}, "ground_state": {"method": "r²SCAN", "program": "our DFT code", "energy_above_hull_meV_per_atom": 7, "magnetic_order": "none"}, "notes_on_the_results": {"notes": ["The highest energy at which K 3p holds most of the states is −10.21 eV, and the next band begins 0.80 eV above that."]}, "run_times": {"this_property": ["Our DFT code, r²SCAN single point with density of states (48 atoms, 48 k-points, 324-point k-mesh for the density of states): 3.0 min on 16 vCPUs (AMD EPYC)."]}}